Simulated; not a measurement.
{"material": "amorphous SiO₂/largely crystalline HfO₂ with an oxide layer of 75% Ge and 25% Ca", "family": "dipole layers between amorphous silica and largely crystalline hafnia", "design": {"dopant": "Ge", "codopant": "Ca", "share": 25}, "added_cations_1e14_per_cm2": {"Ca": 1.81, "Ge": 5.44}, "method": "Learned potentials made this structure. NEP89 quenched the two films, and PET-MAD relaxed them, and then, with every mass set to 25 u, melted the middle of the stack at 5000 K, held it at 3200 K for 4.5 ps, cooled it to 1400 K in 9 ps and then to 100 K, and relaxed it. r²SCAN at 500 eV (PAW, Γ point, dipole correction) then relaxed it for up to 12 steps, towards 0.12 eV/Å. Atoms tagged 0 stayed where the potentials put them, and those tagged 2 moved as one body. The undoped stacks' and crystalline oxides' values were calculated beforehand in the DFT code, with the same PAW files. A threshold shift is the vacuum step of a blank, which is the same stack with a layer of HfO₂, less this stack's.", "check_against_measurements": "This method missed its check: for six elements, differences between mean shifts were 0.32 V off, where 0.25 was allowed and predicting no change gives 0.44. That supports a large change's direction, and not its size. The other quantities are unchecked. No measured shift was compared for Ca. No measured shift was compared for Ge.", "limits": "There is no silicon channel, gate metal or fixed charge, and the layer was put at the interface by hand. The potentials have no explicit long-range electrostatics. PET-MAD's energies favour large dipoles more than r²SCAN's do, so it probably exaggerates differences between layers. The slab's free faces can set its gap. The melt's height is fixed by an assumed volume for each oxide, which the added thickness mostly repeats.", "note": "This is one small glass. Its step scatters from glass to glass by 0.6 to 1.2 V, depending on the layer, so only the mean of many is a prediction. A state's shares are as the DFT code divides it among the atoms, and another division would give other shares.", "zero_of_the_shifts": "The blank only adds HfO₂ to HfO₂, which should shift nothing, yet its vacuum step lies 0.26 ± 0.05 V from that of the stack with no layer, for an unknown cause. So the zero of these shifts is unsure by about that much, and those from the blank were mostly more negative than the measured ones. This layer's mean shift is negative from the blank and positive from the stack with no layer, so the calculation doesn't show which way it moves a threshold.", "threshold_shift_of_all_cells_V": {"mean": -0.26, "standard_error": 0.087, "cells": 128, "mean_from_the_stack_with_no_layer": 0.005}, "r2SCAN": {"vacuum_step_hafnia_less_silica_eV": -3.32, "slab_gap_eV": 2.477, "highest_filled_state_shares": {"Si": 0.03, "O": 0.95, "Hf": 0.0, "Ge": 0.0, "Ca": 0.01}, "lowest_empty_state_shares": {"Si": 0.0, "O": 0.42, "Hf": 0.56, "Ge": 0.02, "Ca": 0.0}, "threshold_shift_V": 2.054, "largest_force_left_eV_per_angstrom": 0.068, "dopants": {"Ca": {"effective_coordination_number": 4.69, "oxygen_bond_angstrom": 2.375, "share_of_its_oxygens_on_Si": 1.0, "share_of_its_oxygens_on_Hf": 0.0}, "Ge": {"effective_coordination_number": 3.97, "oxygen_bond_angstrom": 1.75, "share_of_its_oxygens_on_Si": 0.36, "share_of_its_oxygens_on_Hf": 0.59}}, "Si_O_Si_bridges": 41, "oxygens_on_one_Si": 15, "O_O_bonds": 0}, "structure_from_the_learned_potentials": {"cell_angstrom": [10.5, 10.5, 29.0], "elements": "Si O Si O O O O O O Si O O Si O O O Si O O O Si O O O Si O O O O O Si O Si Si Si Si Si Si O O O O O Si Si O O O Si O O Si O Si Si O O Si O Si O O O O Si O O O O O Si O O O O Hf O O O O Hf O O Hf O Hf Hf O O O O O Hf O Hf O Hf O Hf Hf Hf O Hf O Hf O Hf O Hf O O Hf O O Hf O Hf O O O O O O Hf Hf Hf Hf O O O O Hf O O O O O O O O O Hf O O O O O O O Ge Ca O Ge Ge Ge O Ge O Ge O O O Ca O O O", "tags": "1101011001111011100000001111101011110001110010010010100110011011100100011222211212221212111121121112121222112221121122111211122112222222111122121111111111111111111111", "positions_angstrom": [[0.06, 5.86, 11.738], [0.692, 2.414, 12.47], [9.562, 9.841, 6.528], [4.158, 7.878, 16.565], [8.583, 8.67, 5.92], [1.358, 4.838, 11.692], [8.097, 7.949, 13.427], [3.155, 3.699, 8.083], [9.185, 4.072, 5.824], [3.483, 3.546, 15.412], [3.303, 0.558, 9.723], [0.907, 9.164, 12.347], [6.92, 7.867, 9.724], [2.905, 9.26, 7.816], [3.218, 8.41, 10.373], [7.891, 1.457, 10.207], [2.684, 9.582, 9.389], [1.441, 1.63, 7.519], [7.373, 2.01, 6.003], [2.531, 6.176, 7.533], [7.741, 3.559, 6.454], [5.068, 5.57, 7.813], [2.299, 7.861, 5.593], [6.284, 1.317, 8.274], [9.309, 7.22, 14.218], [1.197, 2.939, 9.81], [6.913, 9.364, 10.384], [7.034, 3.993, 10.349], [5.301, 2.456, 10.175], [8.574, 0.166, 7.545], [4.116, 1.531, 10.724], [7.752, 3.458, 8.11], [4.067, 7.065, 10.65], [6.901, 2.547, 9.362], [7.718, 5.239, 11.152], [8.005, 10.484, 10.85], [7.122, 0.737, 7.018], [2.515, 6.272, 5.916], [0.587, 4.054, 7.539], [10.139, 8.434, 14.936], [6.846, 5.362, 12.488], [3.507, 5.661, 9.927], [2.121, 0.061, 5.615], [1.067, 1.28, 5.95], [4.782, 0.077, 13.419], [4.037, 5.784, 5.439], [10.129, 0.573, 5.616], [1.112, 9.558, 9.717], [3.575, 5.255, 8.368], [0.416, 9.106, 7.04], [9.324, 4.925, 11.327], [7.108, 8.424, 6.619], [10.303, 6.384, 13.275], [5.492, 5.781, 6.253], [1.964, 9.177, 6.49], [7.819, 6.707, 10.384], [5.415, 7.349, 9.838], [1.657, 3.068, 8.255], [7.347, 8.009, 8.179], [1.566, 3.248, 11.351], [0.242, 7.205, 10.823], [6.373, 9.893, 6.46], [4.18, 6.635, 12.169], [3.138, 2.715, 11.445], [0.264, 8.851, 10.89], [0.985, 2.749, 5.241], [1.237, 5.369, 5.368], [9.369, 9.618, 10.707], [6.233, 7.219, 5.987], [6.572, 4.59, 5.926], [0.334, 4.105, 5.938], [4.664, 0.561, 11.898], [5.598, 4.075, 18.486], [2.434, 8.192, 21.939], [0.671, 3.259, 23.754], [4.183, 7.079, 22.225], [5.928, 5.672, 21.74], [8.073, 9.676, 20.021], [0.621, 1.673, 20.135], [7.687, 0.452, 23.69], [2.37, 5.811, 19.539], [4.179, 3.263, 23.752], [0.677, 0.45, 23.696], [4.177, 1.828, 22.227], [7.671, 4.397, 19.825], [0.683, 7.076, 22.232], [9.441, 8.21, 19.468], [7.675, 3.262, 23.75], [7.82, 1.698, 19.883], [3.343, 10.112, 13.96], [9.256, 9.401, 17.871], [0.486, 9.597, 19.76], [9.425, 4.411, 23.327], [4.504, 2.534, 16.311], [6.114, 5.841, 19.473], [2.421, 0.415, 21.742], [9.572, 0.596, 19.454], [0.469, 6.8, 20.153], [6.299, 0.091, 19.739], [2.425, 4.411, 23.327], [2.218, 0.339, 19.629], [5.927, 2.943, 21.932], [1.601, 9.232, 14.133], [4.175, 5.702, 23.693], [0.673, 1.825, 22.225], [4.189, 8.511, 23.754], [3.978, 2.711, 18.397], [0.562, 0.555, 14.636], [5.928, 4.412, 23.321], [7.682, 8.511, 23.752], [5.933, 8.195, 21.93], [9.864, 10.141, 16.148], [0.638, 4.343, 18.986], [9.426, 5.671, 21.746], [9.498, 5.206, 19.661], [4.239, 4.677, 14.611], [9.436, 9.664, 23.323], [9.436, 8.193, 21.938], [8.105, 10.22, 15.22], [9.955, 1.387, 17.582], [5.298, 10.317, 16.302], [0.688, 8.508, 23.759], [2.565, 3.88, 16.751], [0.753, 3.044, 17.383], [7.255, 2.98, 18.291], [7.678, 1.827, 22.221], [5.936, 9.661, 23.322], [7.845, 6.944, 20.117], [2.006, 6.687, 17.797], [5.93, 0.419, 21.74], [7.674, 5.704, 23.699], [7.683, 7.078, 22.226], [4.18, 0.452, 23.695], [2.424, 2.939, 21.942], [9.431, 0.418, 21.735], [2.419, 5.667, 21.744], [5.8, 1.458, 18.358], [7.25, 2.303, 16.373], [4.245, 6.637, 19.976], [5.757, 9.255, 13.639], [0.677, 5.7, 23.704], [2.434, 9.661, 23.327], [1.452, 9.323, 16.415], [9.425, 2.946, 21.933], [8.661, 6.221, 15.339], [8.872, 4.215, 17.549], [4.005, 1.418, 20.084], [2.333, 7.428, 14.795], [5.563, 1.325, 14.147], [4.675, 9.239, 17.516], [4.688, 6.883, 14.256], [2.182, 1.692, 18.072], [0.978, 2.225, 14.184], [7.508, 9.576, 13.698], [8.363, 5.851, 16.976], [7.849, 0.236, 12.472], [5.853, 1.426, 15.867], [3.223, 4.1, 19.498], [2.344, 7.785, 16.528], [6.791, 6.248, 17.584], [3.303, 9.624, 18.528], [0.214, 3.137, 15.458], [4.986, 4.339, 12.006], [5.881, 8.958, 18.733], [9.486, 6.631, 18.119], [2.688, 2.543, 14.398]]}, "structure_after_r2SCAN": {"cell_angstrom": [10.5, 10.5, 29.0], "elements": "Si O Si O O O O O O Si O O Si O O O Si O O O Si O O O Si O O O O O Si O Si Si Si Si Si Si O O O O O Si Si O O O Si O O Si O Si Si O O Si O Si O O O O Si O O O O O Si O O O O Hf O O O O Hf O O Hf O Hf Hf O O O O O Hf O Hf O Hf O Hf Hf Hf O Hf O Hf O Hf O Hf O O Hf O O Hf O Hf O O O O O O Hf Hf Hf Hf O O O O Hf O O O O O O O O O Hf O O O O O O O Ge Ca O Ge Ge Ge O Ge O Ge O O O Ca O O O", "tags": "1101011001111011100000001111101011110001110010010010100110011011100100011222211212221212111121121112121222112221121122111211122112222222111122121111111111111111111111", "positions_angstrom": [[0.24, 5.928, 11.703], [0.894, 2.475, 12.49], [9.562, 9.841, 6.528], [4.559, 7.955, 16.457], [8.583, 8.67, 5.92], [1.502, 4.875, 11.625], [8.368, 8.029, 13.404], [3.155, 3.699, 8.083], [9.185, 4.072, 5.824], [3.893, 3.615, 15.308], [3.466, 0.585, 9.67], [1.007, 9.213, 12.346], [7.006, 7.886, 9.734], [2.905, 9.26, 7.816], [3.341, 8.451, 10.352], [7.97, 1.476, 10.147], [2.794, 9.625, 9.375], [1.441, 1.63, 7.519], [7.373, 2.01, 6.003], [2.531, 6.176, 7.533], [7.741, 3.559, 6.454], [5.068, 5.57, 7.813], [2.299, 7.861, 5.593], [6.284, 1.317, 8.274], [9.62, 7.328, 14.169], [1.229, 2.932, 9.816], [7.012, 9.378, 10.41], [7.175, 4.035, 10.423], [5.389, 2.58, 10.1], [8.574, 0.166, 7.545], [4.258, 1.582, 10.648], [7.752, 3.458, 8.11], [4.141, 7.076, 10.642], [6.967, 2.565, 9.336], [7.846, 5.317, 11.169], [8.136, 10.506, 10.783], [7.122, 0.737, 7.018], [2.515, 6.272, 5.916], [0.587, 4.054, 7.539], [10.428, 8.52, 14.926], [6.927, 5.53, 12.486], [3.55, 5.686, 9.922], [2.121, 0.061, 5.615], [1.067, 1.28, 5.95], [5.074, 0.156, 13.317], [4.037, 5.784, 5.439], [10.129, 0.573, 5.616], [1.244, 9.683, 9.759], [3.575, 5.255, 8.368], [0.416, 9.106, 7.04], [9.44, 5.028, 11.43], [7.108, 8.424, 6.619], [10.612, 6.493, 13.24], [5.492, 5.781, 6.253], [1.964, 9.177, 6.49], [7.962, 6.757, 10.372], [5.529, 7.309, 9.895], [1.657, 3.068, 8.255], [7.347, 8.009, 8.179], [1.697, 3.284, 11.311], [0.404, 7.256, 10.767], [6.373, 9.893, 6.46], [4.263, 6.644, 12.156], [3.265, 2.744, 11.366], [0.391, 8.903, 10.874], [0.985, 2.749, 5.241], [1.237, 5.369, 5.368], [9.472, 9.606, 10.623], [6.233, 7.219, 5.987], [6.572, 4.59, 5.926], [0.334, 4.105, 5.938], [4.913, 0.658, 11.803], [6.036, 4.146, 18.384], [2.859, 8.282, 21.844], [1.096, 3.349, 23.659], [4.608, 7.168, 22.13], [6.354, 5.762, 21.644], [8.485, 9.765, 19.955], [1.045, 1.77, 20.05], [8.113, 0.542, 23.595], [2.789, 5.913, 19.43], [4.604, 3.353, 23.657], [1.103, 0.54, 23.601], [4.602, 1.918, 22.132], [8.09, 4.479, 19.738], [1.108, 7.166, 22.137], [9.856, 8.322, 19.364], [8.1, 3.352, 23.654], [8.232, 1.783, 19.813], [3.629, 10.219, 13.855], [9.661, 9.557, 17.819], [0.917, 9.702, 19.675], [9.851, 4.501, 23.232], [4.902, 2.592, 16.213], [6.52, 5.905, 19.379], [2.847, 0.505, 21.647], [9.987, 0.7, 19.372], [0.88, 6.904, 20.058], [6.71, 0.165, 19.635], [2.85, 4.5, 23.232], [2.644, 0.425, 19.526], [6.352, 3.033, 21.837], [1.932, 9.267, 14.045], [4.601, 5.792, 23.598], [1.098, 1.915, 22.13], [4.615, 8.601, 23.658], [4.407, 2.798, 18.284], [0.936, 0.636, 14.624], [6.353, 4.502, 23.226], [8.108, 8.601, 23.656], [6.359, 8.285, 21.835], [10.208, 10.246, 16.052], [1.046, 4.456, 18.924], [9.851, 5.761, 21.651], [9.894, 5.322, 19.56], [4.687, 4.703, 14.497], [9.861, 9.754, 23.228], [9.862, 8.283, 21.843], [8.427, 10.324, 15.15], [10.325, 1.532, 17.533], [5.693, 10.401, 16.201], [1.113, 8.598, 23.664], [2.992, 3.956, 16.664], [1.187, 3.146, 17.33], [7.691, 3.044, 18.181], [8.104, 1.917, 22.126], [6.361, 9.75, 23.227], [8.28, 7.018, 20.028], [2.447, 6.758, 17.692], [6.356, 0.509, 21.644], [8.099, 5.794, 23.604], [8.108, 7.168, 22.131], [4.605, 0.542, 23.6], [2.849, 3.029, 21.847], [9.857, 0.508, 21.64], [2.845, 5.757, 21.648], [6.243, 1.534, 18.264], [7.633, 2.396, 16.254], [4.666, 6.733, 19.903], [6.058, 9.337, 13.538], [1.102, 5.79, 23.609], [2.86, 9.751, 23.232], [1.833, 9.378, 16.329], [9.85, 3.036, 21.838], [8.941, 6.296, 15.243], [9.275, 4.335, 17.466], [4.431, 1.526, 19.994], [2.628, 7.482, 14.687], [5.891, 1.395, 14.032], [5.09, 9.304, 17.402], [5.552, 6.764, 13.885], [2.603, 1.77, 17.982], [1.332, 2.305, 14.162], [7.804, 9.679, 13.636], [8.751, 5.955, 16.895], [8.109, 0.324, 12.402], [6.25, 1.497, 15.738], [3.646, 4.206, 19.362], [2.756, 7.844, 16.39], [7.192, 6.356, 17.525], [3.762, 9.723, 18.469], [0.603, 3.233, 15.436], [5.132, 4.338, 11.843], [6.316, 9.041, 18.612], [9.893, 6.758, 18.001], [3.043, 2.637, 14.31]]}, "run_times": ["melt and quench of 2 cells with the learned potential PET-MAD, 64 runs (166 atoms): 2,285 to 4,811 s each on 4 vCPUs (AMD EPYC, Intel Xeon).", "r²SCAN relaxation, 128 runs (166 atoms): 95 to 694 s each on 16 vCPUs (AMD EPYC, Intel Xeon).", "HSE06 single point, 4 runs (166 atoms): 393 to 558 s each on 16 vCPUs (AMD EPYC)."]}